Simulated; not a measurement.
{"material": "amorphous Ti₈₅Sc₁₀Zr₅ oxide", "nominal_atomic_percent": {"O": 66.1, "Sc": 3.39, "Ti": 28.81, "Zr": 1.69}, "how_its_cells_were_made": "The learned potential PET-MAD-S 1.6 cooled 6 melts of about 100 atoms (starting temperature 2800 to 3300 K) at 62 to 73 K/ps, with its pressure corrected to DFT's, to 45% of their starting temperature, and then to 300 K in a few ps. VASP, in r²SCAN+rVV10 without spin, then relaxed each glass's atoms and volume at 0 K. Springs kept the hot anions from pairing. So fast a quench leaves more disorder than a real glass has, and the composition may really crystallise or unmix.", "cell": "Number 3 of 5. One cell's values scatter about the glass's.", "atoms_in_the_cell": {"O": 66, "Sc": 4, "Ti": 28, "Zr": 2}, "structure": {"method": "A learned potential's quench, last relaxed in r²SCAN+rVV10 by our DFT code.", "cubic_cell_side_angstrom": 10.266, "positions_angstrom": {"O": [[9.67, 0.71, 3.16], [7.55, 2.03, 0.01], [7.29, 1.22, 2.84], [8.74, 7.81, 8.39], [6.64, 0.86, 8.13], [1.64, 0.5, 1.02], [8.17, 4.02, 1.64], [4.72, 2.02, 3.88], [7.57, 3.88, 4.46], [0.91, 5.36, 7.12], [1.28, 7.86, 4.49], [4.05, 8.28, 9.93], [9.21, 9.87, 10.21], [7.95, 6.59, 1.5], [1.63, 1.37, 7.49], [10.26, 3.28, 3.42], [8.82, 5.74, 5.94], [9.2, 5.1, 8.87], [5.23, 9.57, 4.85], [8.7, 8.96, 2.12], [1.68, 5.49, 4.9], [6.83, 8.02, 9.86], [2.97, 3.63, 7.14], [6.9, 4.57, 9.82], [5.01, 2.87, 8.94], [9.66, 6.21, 3.49], [1.47, 5.17, 2.35], [6.52, 6.56, 4.55], [5.21, 8.86, 7.61], [2.68, 7.25, 8.23], [2.33, 2.81, 2.26], [0.23, 10.11, 5.61], [5.23, 6.51, 0.86], [7.38, 8.9, 6.59], [0.05, 4.25, 0.66], [1.89, 5.34, 9.48], [7.39, 3.48, 7.42], [9.36, 0.24, 7.81], [10.25, 7.2, 0.01], [9.7, 2.57, 8.68], [4.44, 5.49, 8.54], [2.09, 2.54, 5.15], [4.41, 1.44, 6.53], [2.81, 9.5, 6.48], [2.06, 2.55, 9.61], [1.79, 0.36, 3.76], [5.79, 4.38, 2.48], [4.16, 6.93, 5.87], [4.95, 1.92, 1.26], [1.14, 8.61, 2.23], [9.85, 1.8, 0.96], [0.32, 7.69, 6.92], [6.07, 8.39, 2.75], [3.67, 4.23, 4.0], [4.0, 9.54, 1.76], [3.66, 7.16, 3.32], [6.66, 6.09, 7.45], [9.11, 8.34, 4.81], [4.05, 0.51, 9.06], [5.29, 4.24, 6.2], [9.54, 2.49, 6.08], [1.79, 9.45, 9.27], [3.66, 4.55, 0.87], [6.42, 10.14, 0.81], [7.38, 1.11, 5.75], [2.45, 7.14, 1.05]], "Sc": [[0.77, 3.26, 7.16], [5.43, 0.4, 2.85], [7.93, 7.52, 3.34], [8.5, 2.14, 4.31]], "Ti": [[8.74, 3.63, 10.05], [5.48, 8.42, 0.97], [3.54, 6.33, 10.02], [5.95, 4.38, 8.21], [1.94, 6.95, 2.94], [3.44, 2.05, 8.32], [1.02, 1.47, 2.4], [3.33, 8.99, 8.15], [4.16, 2.96, 5.42], [5.93, 1.3, 9.89], [9.27, 9.02, 6.73], [1.88, 3.97, 3.88], [5.92, 0.05, 6.47], [9.7, 4.73, 2.39], [8.73, 8.09, 0.25], [8.25, 1.83, 7.34], [8.43, 0.59, 1.51], [4.96, 7.69, 4.47], [7.11, 5.1, 5.62], [0.11, 6.5, 5.45], [1.88, 0.58, 5.71], [1.95, 4.04, 0.47], [0.22, 9.25, 3.77], [0.01, 6.44, 8.56], [4.39, 3.29, 2.32], [2.49, 9.06, 0.82], [6.81, 7.78, 8.01], [6.64, 5.31, 1.22]], "Zr": [[3.05, 5.7, 6.96], [0.47, 0.82, 9.44]]}}, "density": {"method": "The volume that VASP's r²SCAN+rVV10 gave after the learned potential's quench.", "known_error": "It was 4% from the measured density (root mean square) in 45 oxide glasses and dense films.", "g_per_cm3": 4.23}, "thermal_conductivity": {"method": "Calculated by the harmonic theory of Allen and Feldman, in r²SCAN+rVV10 without spin, by our plane-wave PAW DFT code. That relaxed the cell's atoms again at its volume, to 0.003 eV/Å, and found its force constants by perturbation theory, at 500 eV and Γ. They were interpolated to 4×4×4 wavevectors, with the long-ranged forces of the Born charges. A mode's diffusivity sums its couplings to the others by the heat flux, and we gave that sum's delta function a Gaussian's standard deviation of 1.2 meV, which is four spacings of the lower half of the modes. The modes have Bose–Einstein statistics, and the structure is frozen at every temperature. Anharmonicity, the long free paths of sound waves, any electrons' heat and a film's interfaces are left out.", "known_error": "It usually reads low, and it failed its check on films. For about 55 bulk oxide glasses at room temperature, it gave a median 0.8 of the measured value, and 0.65 to 1.1 for eight in ten. About a quarter of those were measured as diffusivities, which we multiplied by our own heat capacities. For 19 oxide and nitride films the median was 0.8 too, but that range was 0.5 to 1.6, and it predicted the changes between one laboratory's films no better than assuming none. In–Zn and In–Ga–Zn oxides read 0.45 to 0.75, and no oxide of Hf or Zr could be checked. Other temperatures are nearly unchecked, and the cold values can be much lower still, as Si₃N₄'s was at 100 K.", "cautions": ["Some of these results are doubtful; see the notes after them."], "at_300_k_w_per_m_k": 1.35, "along_x_y_and_z_at_300_k_w_per_m_k": [1.29, 1.35, 1.41], "by_temperature_w_per_m_k": {"100 K": 0.583, "150 K": 0.876, "200 K": 1.09, "250 K": 1.24, "300 K": 1.35, "400 K": 1.48, "500 K": 1.56, "600 K": 1.6}, "notes_on_the_results": {"cautions": ["In this cell, some interpolated modes away from Γ are imaginary, and are left out.", "In this cell, halving or doubling the Gaussian changes the value at 100 K by 11%."]}}, "dielectric_response": {"method": "Perturbation theory in r²SCAN+rVV10 by our DFT code, on a shifted 2×2×2 mesh, with the ions' part from the harmonic modes at Γ. One soft mode can dominate that part in a cell.", "known_error": "These weren't themselves checked against measurements. In 356 oxide cells both constants were a median 2% above those of a method in VASP, whose static constant erred by about 25% against measured oxides. That one was 1.6 to 1.8 times too high for five of nine films with much La or Zr, and only 0.4 to 0.6 of the four highest measured constants, those of Nb₂O₅, SrTa₂O₆, LaLuO₃ and a bismuth borate.", "electronic_dielectric_constant": 5.79, "static_dielectric_constant": 38.1, "mean_born_charges_e": {"O": -2.7, "Sc": 4.2, "Ti": 5.36, "Zr": 5.71}}, "notes_on_the_results": {"remarks": ["One melt gave no relaxation. The relaxation stalled."]}, "run_times": ["r²SCAN+rVV10 relaxation, perturbation theory with a field and Allen–Feldman sums in our DFT code (100 atoms): 482 s on 16 vCPUs (AMD EPYC)."]}